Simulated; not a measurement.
{"formula": "CaTi2Al20", "space_group": "Fd-3m", "property": "relaxed structure and formation energy", "method": {"name": "r²SCAN", "program": "dft", "known_error": "On alloys and other crystals with few anions or none in our tests, it missed measured formation enthalpies by 0.05 eV per atom and volumes by 1.5% on average. Its competing phases and elements may have used any of our builds. Put on one zero, their energies agreed within 0.13 meV per atom in nine of ten, but about one magnetic run in fifty ended in another state."}, "notes": ["A learned potential took the relaxation's first steps, and DFT finished it. No distortion of lower symmetry was looked for, except any that an order of spins or orbitals brings, so the crystal may be unstable against one.", "The hull is built from a list of measured and predicted phases of these elements, in the same method. Most of those were relaxed by a learned potential and then loosely by DFT, which in a few left the potential's cell as it was.", "In our tests the cohesive energies of 22 transition metals missed by 0.4 eV per atom on average, and a compound carries its elements' errors in proportion.", "The states at the Fermi level are averaged over about 0.1 eV.", "A label such as Al1 counts that element's sites, in the structure's order.", "The formation energy is relative to fcc Ca, ω-Ti (lower in r²SCAN than its usual form) and fcc Al.", "Our list of phases has no other structure of this formula, so none was compared."], "values": {"formation_energy_eV_per_atom": -0.205, "energy_above_hull_meV_per_atom": 0, "cohesive_energy_eV_per_atom": 3.83, "band_gap_eV": 0.0, "states_at_fermi_level_per_eV_per_atom": 0.3, "unenhanced_sommerfeld_coefficient_mJ_per_K2_per_mol_of_atoms": 0.72, "density_g_per_cm3": 2.88, "volume_Å3_per_atom": 16.92, "magnetic_order": "none", "dimensions_of_bonding": 3, "is_polar": false, "nearest_neighbours_Å": {"Ti–Al": 2.59, "Al–Al": 2.71, "Ca–Al": 3.16}, "neighbours": {"Ca": "16 Al (4 at 3.16 and 12 at 3.22 Å)", "Ti": "12 Al (6 at 2.59 and 6 at 2.83 Å) [icosahedron]", "Al1": "12 Al at 3.11 Å and 2 Ca at 3.16 Å", "Al2": "2 Ti at 2.59 Å and 10 Al (2 at 2.72, 4 at 2.86 and 4 at 2.87 Å)", "Al3": "10 Al at 2.71 to 3.11 Å, 1 Ti at 2.83 Å and 1 Ca at 3.22 Å"}, "lowest_mixture_of_other_formulas": [{"formula": "Al", "share_of_atoms": 0.522}, {"formula": "TiAl3", "space_group": "I4/mmm", "share_of_atoms": 0.348, "formation_energy_eV_per_atom": -0.44}, {"formula": "CaAl2", "space_group": "Fd-3m", "share_of_atoms": 0.13, "formation_energy_eV_per_atom": -0.363, "structure_is_from": "the Materials Project"}], "energy_above_that_mixture_meV_per_atom": -5}, "structure": {"origin_choice": 2, "cell": {"a": 14.601}, "sites": [["Ca", "8a", 0.125, 0.125, 0.125], ["Ti", "16d", 0.5, 0.5, 0.5], ["Al", "16c", 0, 0, 0], ["Al", "48f", 0.4863, 0.125, 0.125], ["Al", "96g", 0.0593, 0.0593, 0.325]], "relaxed_in": "r²SCAN", "before_relaxation": {"source": "a guess, made by putting other elements into another crystal's structure, and relaxing or resizing it with learned potentials", "space_group": "Fd-3m", "origin_choice": 2, "cell": {"a": 14.601}, "sites": [["Ca", "8a", 0.125, 0.125, 0.125], ["Ti", "16d", 0.5, 0.5, 0.5], ["Al", "16c", 0, 0, 0], ["Al", "48f", 0.4869, 0.125, 0.125], ["Al", "96g", 0.0592, 0.0592, 0.3249]]}}, "notes_on_the_results": {"notes": ["The relaxed crystal is itself among the listed phases, one built by analogy with a form of CaCr₂Al₂₀.", "No moments survive from a start with parallel spins."]}, "run_times": {"relaxation_and_ground_state": ["The learned potential PET-MAD, first guess at the structure, which DFT may not use (46 atoms): 12 s on 4 vCPUs (Intel Xeon).", "r²SCAN single point (46 atoms, 16 k-points, spin-polarised): 20 s on 4 vCPUs (AMD EPYC).", "r²SCAN single point, 3 runs (46 atoms): from 9 s (5×5×5 k-mesh) to 12 s (4×4×4 k-mesh, spin-polarised, light settings) on 16 vCPUs (AMD EPYC), summing to 31 s.", "r²SCAN relaxation (46 atoms, 4×4×4 k-mesh, 4 steps): 13 s on 16 vCPUs (AMD EPYC).", "r²SCAN single point with band energies (46 atoms, 4×4×4 k-mesh, bands at 32 k-points): 20 s on 16 vCPUs (AMD EPYC).", "Together these used 19 vCPU-minutes."]}}